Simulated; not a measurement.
{"formula": "BaV6O11", "space_group": "P6_3/mmc", "property": "relaxed structure and ground state", "method": {"name": "r²SCAN+D4", "program": "dft", "in_general": "The crystal is relaxed with density functional theory in a plane-wave PAW code, using r²SCAN+D4, with spin. That is r²SCAN, a meta-GGA functional, with the D4 correction for dispersion forces. DFT starts from a learned potential's guess (PET-MAD or PET-OMat) where that lies near the starting structure, and from the starting structure too where the guess goes far. A few collinear magnetic orders are tried wherever a moment survives, and the relaxation keeps the starting symmetry unless such an order lowers it. All this is at 0 K, for perfectly ordered crystals, without zero-point energy, spin–orbit coupling or a Hubbard U. D4 adds an attraction between pairs of atoms, whose strength goes by their elements, their numbers of neighbours and their estimated charges, and a term for triples. For many elements the pairs' strength can change abruptly with the number of neighbours, which put steps of up to 40 meV per atom in the energies of their measured crystals as we scaled the cells. Such steps turned up with Be, Na, Mg, K, Ca, Cr, Mn, Fe, Co, Ni, Rb, Sr, Tc, Ru, Pd, In, Sn, Cs, Ba, Eu, Re, Os, Tl and Pb, though seldom with some of them. Smaller ones, of up to about 7 meV per atom, also turned up with some of the other elements, most often Mo and W.", "caveats": ["The ground state's runs didn't search the filling of the open d or f shell, so a state of lower energy, perhaps with a gap, may have been missed."]}, "notes": ["The V ions lie on a symmetry axis with their d level partly filled, and no run started from a Jahn–Teller distortion that alternates from ion to ion. So r²SCAN+D4 could have missed a gap that needs such a distortion, or an order of the orbitals or charges.", "The dispersion term of r²SCAN+D4 can change abruptly with an atom's number of neighbours. As we scaled measured crystals' cells, this put steps of up to 10 meV per atom in the energies of some with Ba. We didn't check this crystal or its elements' references for such a step. One could make its cell and energy wrong."], "structure": {"cell": {"a": 5.79, "c": 13.188}, "sites": [["Ba", "2c", "1/3", "2/3", 0.25], ["V", "2d", "1/3", "2/3", 0.75], ["V", "4e", 0, 0, 0.1471], ["V", "6g", 0.5, 0, 0], ["O", "4f", "1/3", "2/3", 0.5859], ["O", "6h", 0.8502, 0.7004, 0.25], ["O", "12k", 0.1706, 0.3412, 0.0791]], "relaxed_in": "r²SCAN+D4", "starting_structure": "a calculated one from the Materials Project", "before_relaxation": {"space_group": "P6_3/mmc", "cell": {"a": 5.818, "c": 13.258}, "sites": [["Ba", "2c", "1/3", "2/3", 0.25], ["V", "2d", "1/3", "2/3", 0.75], ["V", "4e", 0, 0, 0.1467], ["V", "6g", 0.5, 0, 0], ["O", "4f", "1/3", "2/3", 0.5859], ["O", "6h", 0.8505, 0.701, 0.25], ["O", "12k", 0.1703, 0.3406, 0.0788]]}}, "values": {"volume_Å3_per_atom": 10.64, "density_g_per_cm3": 5.37, "formation_energy_eV_per_atom": -2.829, "band_gap_eV": 0.0, "magnetic_order": "ferromagnetic", "net_spin_moment_μB_per_formula_unit": 10.0, "largest_atomic_spin_moment_μB": 1.36}, "notes_on_the_results": {"notes": ["Relaxed BaV₆O₁₁: space group P6_3/mmc, 36 atoms in the primitive cell, 10.64 Å³ per atom, 5.37 g/cm³", "Neighbours: Ba has 12 O (6 at 2.78 and 6 at 2.90 Å) [BaO₁₂ anticuboctahedron]. V1 has 5 O (3 at 1.84 and 2 at 2.16 Å) [VO₅ trigonal bipyramid]. V2 and V3 have 6 O at 1.93 to 2.02 Å [VO₆ octahedron, angles 80 to 100°]. O1 has 4 V (3 at 2.02 and 1 at 2.16 Å). O2 has 3 V (1 at 1.84 and 2 at 2.02 Å) and 2 Ba at 2.90 Å. O3 has 3 V (1 at 1.93 and 2 at 1.95 Å) and 1 Ba at 2.78 Å. The shortest V–V distance is 2.71 Å and Ba–V 3.34 Å.", "Formation energy: −2.829 eV per atom, from bcc Ba (space group Im-3m), bcc V (space group Im-3m) and O₂ molecules.", "Magnetism: ferromagnetic, with a net moment of 10.00 μB per formula unit (μ₀M = 0.609 T). The moments within atomic spheres, whose radii are about 0.4 of each atom's shortest bond and so grow with it, are V1 1.36, V2 1.35, V3 1.26, O3 −0.05 μB.", "This is the lowest state found from 12 collinear starts. On the structure relaxed from parallel spins, rougher runs with fewer k-points give the states these energies in meV per V, by the share of pairs that are opposed: parallel, 0; all of V2–V2 at 2.71 Å, none of V3–V3 at 2.90 Å and half of V1–V2 at 3.61 Å, +30; none of V2–V2 at 2.71 Å, 2/3 of V3–V3 at 2.90 Å and none of V1–V2 at 3.61 Å, +33. With each relaxed and with the full k-points, the best other state lies 22 meV per V higher. The list leaves out further states, from +42 up.", "Band gap (r²SCAN+D4): none, so it is a metal. The density of states at the Fermi level, averaged over about 0.1 eV, is 0.37 per eV per atom. Its spin polarisation is 100%, in favour of the majority spin. It is a half-metal: the minority spin has a gap of 3.45 eV, with the Fermi level 2.73 eV above the gap's lower edge."]}, "run_times": {"this_calculation": ["The learned potential PET-OMat, first guess at the structure, which DFT may not use (36 atoms): 14 s on 4 vCPUs (Intel Xeon).", "r²SCAN+D4 single point, 2 runs (36 atoms): 16 s (75 k-points, light settings) and 40 s (32 k-points, spin-polarised) on 4 vCPUs (Intel Xeon).", "r²SCAN+D4 single point, 13 runs (spin-polarised): from 10 s (36 atoms, 75 k-points, light settings) to 1.7 min (36 atoms, 324 k-points) on 16 vCPUs, summing to 7.2 min.", "r²SCAN+D4 relaxation, 2 runs (36 atoms, 147 k-points, spin-polarised): 43 s (6 steps) and 82 s (8 steps) on 16 vCPUs.", "r²SCAN+D4 single point, 2 runs (spin-polarised, light settings): 2.9 min (36 atoms, 75 k-points) and 14 min (72 atoms, 50 k-points) on 16 vCPUs.", "r²SCAN+D4 single point with band energies, 2 runs (36 atoms, 324 k-points, spin-polarised): 27 s (bands at 3 k-points) and 55 s (bands at 71 k-points) on 16 vCPUs (AMD EPYC).", "Together these used 7.5 vCPU-hours."]}}